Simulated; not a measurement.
{"formula": "YInTe2", "space_group": "P3m1", "property": "effective masses", "method": {"name": "r²SCAN+rVV10 without spin–orbit coupling or phonons, as the bare bands' conductivity masses, averaged over each edge's carriers at 300 K", "program": "The DFT code and BoltzTraP2 26.3.1", "known_error": "In our tests against HSE06 with spin–orbit coupling, r²SCAN's mean masses were 8% off for the electrons of 12 semiconductors and 13% off for the holes of nine, which were mostly too light."}, "notes": ["A carrier's mass is the harmonic mean over directions.", "The distance to the next band is the least at one k-point, among the states within 0.1 eV of the edge.", "Spin–orbit coupling on its heavy atoms can change the masses markedly.", "Coordinates of k are in the reciprocal axes of the conventional cell.", "The remaining notes are on the crystal's structure and ground state.", "Without spin–orbit coupling, a narrow gap in r²SCAN+rVV10 of a compound of Sb, Te, Hg or Tl can be too wide as well as too narrow.", "With spin–orbit coupling a gap in r²SCAN+rVV10 is usually too narrow, so it needn't be nearer the real one than the gap without."], "values": {"electron_mass_mₑ": 1.1, "electron_masses_by_direction_mₑ": {"in the ab plane": 0.95, "along c": 1.8}, "electron_density_of_states_mass_mₑ": 2.6, "effective_density_of_conduction_states_at_300_K_per_cm3": 1e+20, "conduction_bottom_at": "L", "distance_to_the_next_conduction_band_eV": 0.3, "hole_mass_mₑ": 0.32, "hole_masses_by_direction_mₑ": {"in the ab plane": 1.3, "along c": 0.13}, "hole_density_of_states_mass_mₑ": 1.1, "effective_density_of_valence_states_at_300_K_per_cm3": 3e+19, "valence_top_at": "near k = (0.03, 0.03, 0.5)", "distance_to_the_next_valence_band_eV": 0.79}, "structure": {"cell": {"a": 4.362, "c": 9.037}, "sites": [["Y", "1a", 0, 0, 0], ["In", "1b", "1/3", "2/3", 0.4353], ["Te", "1b", "1/3", "2/3", 0.8174], ["Te", "1c", "2/3", "1/3", 0.211]], "relaxed_in": "r²SCAN+rVV10", "starting_structure": "a calculated one from the Alexandria database"}, "ground_state": {"method": "r²SCAN+rVV10", "program": "dft", "energy_above_hull_meV_per_atom": 120, "magnetic_order": "none"}, "notes_on_the_results": {"notes": ["The remaining notes are on the crystal's structure and ground state.", "Another structure of this formula, one built by analogy with a form of TlYTe₂, in space group R-3m, lies 102 meV per atom below the crystal."]}, "run_times": {"this_property": ["r²SCAN+rVV10 single point with band energies, 3 runs (4 atoms, 196 k-points): from 7 s (bands at 54 k-points) to 21 s (bands at 205 k-points) on 4 vCPUs (Intel Xeon), summing to 37 s.", "r²SCAN+rVV10 single point with band energies, 4 runs (4 atoms, 196 k-points): from 8 s (bands at 320 k-points) to 13 s (bands at 253 k-points) on 16 vCPUs (Intel Xeon), summing to 43 s.", "BoltzTraP2, band interpolation and Boltzmann transport (4 atoms, 3 bands, 730 irreducible k-points): 30 s on 4 vCPUs (Intel Xeon).", "Together these used 16 vCPU-minutes."]}}